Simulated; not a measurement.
{"formula": "Sc4GaSiO", "space_group": "Cmcm", "property": "orbital make-up of the electronic states", "method": {"name": "r²SCAN, with Löwdin's projections of the states", "program": "our DFT code", "known_error": "In our tests on 61 crystals, our DFT code and VASP agreed within 0.05 eV on a centre and 1 point on a share nine times in ten, but another choice of orbitals often changes a share by 10 to 60% of itself, and typically moves a centre by 0.1 eV, or by 0.3 for an early metal's d and 0.7 for a metal's p."}, "notes": ["Our DFT code projects the states on free atoms' orbitals, made orthogonal by Löwdin's method, and our own script averages over energy, so counts and shares are approximate.", "A shell's centre is the mean energy of the middle 80% of its filled states, over all its element's atoms, and its marks are the means around their 10% and 90% points. Its count includes its share of the bonds, so a formally empty shell has one too.", "What a shell has below the lowest energy that is counted, as in the 2s bands of N, O and F, is left out, so its count can be short.", "Energies are from the Fermi level, and states are counted down to −12 eV, or −17 for Ga 4s. A shell may have gaps between its marks, so its centre is a mean and needn't be a level. Weight in a distant band can pull a mark far out, and the centre too.", "Densities of states are of both spins, and are converged to about 5%, except beside narrow peaks and in dips. Those at the Fermi level are averaged over about 0.1 eV, so beside a steep edge they take in its tail.", "The rest of the states lies in shells that aren't named, such as most elements' outer s, or in no orbital, as between the atoms. Most metals' empty p shells aren't projected on, so their neighbours' counts and shares take in part of that weight.", "The d shell of Sc is wide enough to take in part of the neighbours' states, so its weight in the filled states and at the Fermi level can be too high.", "The remaining notes are on the crystal's structure and ground state.", "r²SCAN can give a metal moments that are too large, or that the real one lacks, and can choose the wrong order."], "structure": {"cell": {"a": 5.892, "b": 14.638, "c": 5.892}, "sites": [["Sc", "4c", 0, 0.0785, 0.25], ["Sc", "4c", 0, 0.4196, 0.25], ["Sc", "8d", 0.25, 0.25, 0], ["Ga", "4c", 0, 0.6112, 0.25], ["Si", "4c", 0, 0.8866, 0.25], ["O", "4c", 0, 0.2526, 0.25]], "relaxed_in": "r²SCAN", "starting_structure": "a calculated one from the Alexandria database"}, "values": {"filled_shells": {"Sc 3d": {"electrons_per_atom": 1.7, "centre_eV": -2.3, "lower_mark_eV": -7.0, "upper_mark_eV": -0.3}, "Ga 4s": {"electrons_per_atom": 1.3, "centre_eV": -6.45, "lower_mark_eV": -7.4, "upper_mark_eV": -4.7}, "Ga 4p": {"electrons_per_atom": 2.8, "centre_eV": -1.75, "lower_mark_eV": -3.6, "upper_mark_eV": -0.8}, "Si 3p": {"electrons_per_atom": 3.4, "centre_eV": -2.45, "lower_mark_eV": -3.6, "upper_mark_eV": -1.3}, "O 2p": {"electrons_per_atom": 4.9, "centre_eV": -6.92, "lower_mark_eV": -7.8, "upper_mark_eV": -6.1}}, "states_at_the_fermi_level_per_eV_per_atom": 0.58, "mean_states_per_eV_per_atom_in_ranges_from_the_fermi_level": {"−1.5 to 0 eV": 0.52, "−0.3 to 0 eV": 0.48, "0 to 0.3 eV": 0.6, "0 to 1.5 eV": 0.82}, "shares_at_the_fermi_level_percent": {"Sc 3d": 87, "Ga 4p": 4, "Si 3p": 2, "O 2p": 1, "the rest": 6}, "states_at_the_fermi_level_per_eV_per_atom_of_its_element": {"Sc 3d": 0.88, "Ga 4s": 0.011, "Ga 4p": 0.15, "Si 3p": 0.082, "O 2p": 0.022}}, "ground_state": {"method": "r²SCAN", "program": "our DFT code", "energy_above_hull_meV_per_atom": 80, "magnetic_order": "ferromagnetic"}, "notes_on_the_results": {"notes": ["Within 1.5 eV of the Fermi level the density of states, per eV and atom and averaged over about 0.1 eV, is highest (1.12) at −1.40 eV. It stays above half of that from −1.68 to −1.12 eV, which reaches beyond those 1.5 eV. Within 1.5 eV of the Fermi level it is lowest (0.14) at −0.40 eV."]}, "run_times": {"this_property": ["Our DFT code, r²SCAN single point with density of states (14 atoms, 294 k-points, 1,584-point k-mesh for the density of states, spin-polarised): 1.7 min on 16 vCPUs (AMD EPYC)."]}}